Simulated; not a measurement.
{"formula": "Tl2HI2", "space_group": "C2/m", "property": "spin–orbit splittings at the band edges", "method": {"name": "r²SCAN with spin–orbit coupling", "program": "dft", "known_error": "In our tests on 11 semiconductors with no atom heavier than tellurium, r²SCAN's split-off energies were typically 5% under the measured ones (in Carrier and Wei, arXiv:cond-mat/0403409), while its gaps are usually too narrow, and its spin splittings have had only one test against measurement (Sakano et al., arXiv:1205.3005)."}, "notes": ["The bands, and so the gap, were made self-consistent with spin–orbit coupling, with no atom moved.", "The crystal has an inversion, which with time reversal keeps every level twofold, so no band's spins are split.", "Coordinates of k are in the reciprocal axes of the conventional cell.", "The remaining notes are on the crystal's structure and ground state.", "Without spin–orbit coupling, the gap in r²SCAN+rVV10 of a halide of Tl or Pb is typically about 10% too narrow.", "With spin–orbit coupling a gap in r²SCAN+rVV10 is usually too narrow, so it needn't be nearer the real one than the gap without."], "values": {"r²SCAN_gap_without_the_coupling_eV": 2.27, "r²SCAN_gap_with_the_coupling_eV": 1.96, "valence_top_at": "near k = (0.79, 0, 0.15)", "conduction_bottom_at": "near k = (0.86, 0, 0.14)", "valence_spin_splitting_meV": 0, "valence_spin_splitting_coefficient_α_eV_Å": 0, "conduction_spin_splitting_meV": 0, "conduction_spin_splitting_coefficient_α_eV_Å": 0}, "structure": {"cell": {"a": 10.64, "b": 7.825, "c": 8.169, "beta": 96.64}, "sites": [["Tl", "8j", 0.1009, 0.2365, 0.7313], ["H", "4g", 0, 0.4524, 0], ["I", "4i", 0.1813, 0, 0.0978], ["I", "4i", 0.3318, 0, 0.5968]], "relaxed_in": "r²SCAN+rVV10", "starting_structure": "a calculated one from the Alexandria database"}, "ground_state": {"method": "r²SCAN+rVV10", "program": "dft", "energy_above_hull_meV_per_atom": 67, "magnetic_order": "none"}, "notes_on_the_results": {"notes": ["Without the coupling, the valence edge at the zone-boundary point k = (1, 0, 0) has three levels within 189 meV. With it, the second pair of levels there lies 55 meV lower than the first, and the third 207 meV lower. The closest fit to one threefold level has a split-off energy of 134 meV. That doesn't count as a value, since the fit misses one of the levels by 39 meV.", "Without the coupling, the conduction edge isn't a threefold level that lies clear of the other bands, so it gets no split-off energy."]}, "run_times": {"this_property": ["r²SCAN single point, 2 runs (10 atoms): 7 s (30 k-points) and 19 s (128 k-points) on 4 vCPUs (Intel Xeon).", "r²SCAN single point with band energies (10 atoms, 30 k-points, bands at 78 k-points): 15 s on 16 vCPUs (Intel Xeon).", "r²SCAN single point with band energies, 3 runs (10 atoms, 30 k-points): from 10 s (bands at 20 k-points) to 14 s (bands at 32 k-points) on 4 vCPUs (Intel Xeon), summing to 35 s.", "r²SCAN+SOC single point with band energies (10 atoms, 30 k-points, with a search for the band edges over many further k-points): 27 s on 16 vCPUs (Intel Xeon).", "Together these used 15 vCPU-minutes."]}}